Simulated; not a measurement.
{"formula": "BiInSn2S5", "space_group": "Cmc2_1", "property": "spontaneous polarisation and its reversal", "method": {"name": "r²SCAN+rVV10, with a search for a non-polar structure from which the Berry phase could be followed, at 0 K", "program": "The DFT code, with our own scripts for that search", "known_error": "In our tests on eight crystals a second program repeated the reference's energy within about 4 meV per atom, but those references all had sound paths to their crystals, and lay less than 200 meV per atom above them."}, "notes": ["The reference was relaxed with its symmetry held, and is given with its own axes, origin and order of sites.", "The search went on to far references, which take a large shear, or a shift of over 1.2 Å for some atom or 0.56 Å as a root mean square.", "Of four far references that were found, DFT was given only the two that a learned potential, PET-OMat, chose after relaxing each itself. No value here is the potential's.", "References were sought only in the crystal's primitive cell. An antipolar order that needs a larger cell wasn't tried, and could lie far lower, even below the crystal.", "Where a cation has a lone pair, as Pb, Bi and Sn can, r²SCAN can greatly overstate the polar distortion, as it did in PbTiO₃ and Sn₂P₂S₆.", "Spin–orbit coupling, which the path leaves out, may narrow the gap along it, and if it closes the gap the polarisation doesn't hold.", "The remaining notes are on the crystal's structure and ground state.", "Without spin–orbit coupling, the gap in r²SCAN+rVV10 of a compound of Pb, Bi or Po can be far wider than the real one, as it is in PbTe and Bi₂Te₃.", "With spin–orbit coupling a gap in r²SCAN+rVV10 is usually too narrow, so it needn't be nearer the real one than the gap without."], "caution": "Some of these results are doubtful; see the notes after them.", "structure": {"cell": {"a": 3.944, "b": 17.639, "c": 12.888}, "sites": [["Bi", "4a", 0, 0.2023, 0], ["In", "4a", 0, 0.4598, 0.4087], ["Sn", "4a", 0, 0.1331, 0.292], ["Sn", "4a", 0, 0.1327, 0.646], ["S", "4a", 0, 0.0361, 0.0248], ["S", "4a", 0, 0.2875, 0.6574], ["S", "4a", 0, 0.3219, 0.3503], ["S", "4a", 0, 0.3567, 0.0042], ["S", "4a", 0, 0.4682, 0.749]], "relaxed_in": "r²SCAN+rVV10", "starting_structure": "a calculated one from the Alexandria database"}, "values": {"spontaneous_polarisation_μC_per_cm2": null, "switching_barrier_upper_bound_meV_per_atom": null, "polar_well_depth_upper_bound_meV_per_atom": null, "ideal_switching_field_upper_bound_MV_per_cm": null, "reference_energy_above_the_crystal_meV_per_atom": 87.7, "reference_structure": {"space_group": "Cmcm", "cell": {"a": 3.984, "b": 19.683, "c": 10.788}, "sites": [["Bi", "4c", 0, 0.2713, 0.25], ["In", "4c", 0, 0.9996, 0.25], ["Sn", "8f", 0, 0.3895, 0.5171], ["S", "4a", 0, 0, 0], ["S", "4c", 0, 0.1245, 0.25], ["S", "4c", 0, 0.4247, 0.25], ["S", "8f", 0, 0.1961, 0.5802]]}}, "ground_state": {"method": "r²SCAN+rVV10", "program": "dft", "energy_above_hull_meV_per_atom": 62, "magnetic_order": "none"}, "notes_on_the_results": {"notes": ["Those differ slightly, which adds to the error of any difference between the runs, and can by itself fail a check.", "No firm polarisation or barrier is given. The reference is a non-polar structure halfway to the reversed crystal, but it has no gap, or one under 0.15 eV, in r²SCAN+rVV10 (whose gaps are usually too narrow). Followed across the little gap that is left, its path gives a polarisation of 59.7 μC/cm² along −c and a barrier of at most 128 meV per atom, which are too unsure to be given as values. Each atom is taken straight to a nearby place of its kind in the reversed copy, so routes on which a group turns far, and most on which layers slide, aren't tried.", "With no firm path to it, a reference this high says little of how firmly the crystal is polar, and no depth is given for the polar well.", "A far one, in space group Cmcm, lies 152 meV per atom above the crystal. It gives no polarisation, since on the way to it the gap closes, or falls under 0.15 eV, in r²SCAN+rVV10 (whose gaps are usually too narrow).", "A far one, in space group C2/c, lies 271 meV per atom above the crystal. It gives no polarisation, since it has no gap, or one under 0.15 eV, in r²SCAN+rVV10 (whose gaps are usually too narrow)."]}, "run_times": {"this_property": ["r²SCAN+rVV10 relaxation, 8 runs (18 atoms): from 13 s (120 k-points, 2 steps) to 34 s (80 k-points, 7 steps) on 16 vCPUs, summing to 2.9 min.", "r²SCAN+rVV10 single point with band energies, 7 runs (18 atoms): from 9 s (81 k-points, bands at 41 k-points) to 24 s (81 k-points, bands at 10 k-points) on 16 vCPUs, summing to 1.9 min.", "r²SCAN+rVV10 single point with Berry-phase polarisation, 11 runs (18 atoms): from 13 s (147 k-points) to 26 s (98 k-points) on 16 vCPUs (Intel Xeon), summing to 3.2 min.", "The learned potential PET-OMat, screening of polarisation-switching paths (18 atoms, 4 paths): 20 s on 4 vCPUs (AMD EPYC).", "r²SCAN+rVV10 single point (18 atoms, 192 k-points): 22 s on 16 vCPUs (Intel Xeon).", "r²SCAN+rVV10 single point with Berry-phase polarisation (18 atoms, 98 k-points): 1.9 min on 16 vCPUs (Intel Xeon).", "r²SCAN+rVV10 single point with Berry-phase polarisation, stopped by an error, 2 runs (18 atoms, 98 k-points): 43 s each on 16 vCPUs (Intel Xeon).", "Together these used 3.1 vCPU-hours."]}}